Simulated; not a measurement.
{"formula": "GaAs", "space_group": "P6_3mc", "property": "lattice thermal conductivity", "of": {"temperature_K": 300}, "method": {"name": "the phonons' Boltzmann equation with three-phonon, four-phonon and isotope scattering, and wave-like tunnelling between branches, on forces from r²SCAN", "program": "The DFT code, phono3py 4.13 and FourPhonon 1.3, with our own scripts for the force constants", "known_error": "In our test of r²SCAN near 300 K on 44 crystals that are bonded in three dimensions, it lay typically 13% above single crystals' measured values and 50% above polycrystals', and one in ten was off by a factor of 2."}, "notes": ["The conductivity is a mean over directions, for the perfect lattice as it is at 0 K, whether or not that survives to this temperature.", "The force constants were fitted to the forces in 108 randomly displaced supercells, with Born charges found by perturbation theory with r²SCAN.", "The strongest bonds set the cubic forces' share, which says little of a loosely held atom.", "The carriers' medians are weighted by the heat that each mode carries, and that of the free path needn't be the product of the other two. These medians follow whichever modes still carry the heat, so more scattering can raise them.", "Branches are counted from the lowest at each wavevector.", "The phonons' mesh has 3,971 wavevectors, and a listed mode's share of the heat is that of all its equivalent wavevectors together. The modes nearest Γ also stand for the longer waves that the mesh misses, so their shares, and those of the lowest frequencies, depend on the mesh.", "The grains' walls are taken to scatter every phonon.", "Wavevectors q are in the reciprocal axes of the conventional cell."], "values": {"conductivity_W_per_m_K": 38, "conductivity_by_axis_W_per_m_K": {"a": 39, "b": 39, "c": 37}, "isotopically_pure_conductivity_W_per_m_K": 39, "conductivity_in_100_nm_grains_W_per_m_K": 15, "lattice_thermal_diffusivity_mm2_per_s": 22, "isochoric_heat_capacity_MJ_per_m3_K": 1.69, "heat_carriers": {"median_free_path_nm": 150, "median_speed_km_per_s": 2.6, "median_lifetime_ps": 47, "percent_of_heat_capacity_that_carries_half_the_heat": 2.3}, "frequency_below_which_heat_is_carried_cm-1": {"50%": 63, "90%": 130}, "percent_of_heat_by_frequency_cm-1": {"0 to 20": 7, "20 to 40": 21, "40 to 60": 19, "60 to 80": 17, "80 to 100": 16, "100 to 120": 7, "120 to 140": 5, "140 to 160": 2, "160 to 180": 1, "over 180": 5}, "percent_of_heat_by_branch": {"1": 24, "2": 23, "3": 22, "4": 9, "5": 16, "6": 2, "7 to 12": 4}, "modes_that_carry_the_most_heat": [{"branch": 3, "at": "q = (1/19, 0, 1/11)", "equivalent_wavevectors": 12, "frequency_cm-1": 34, "speed_km_per_s": 4.9, "lifetime_ps": 360, "percent_of_heat": 4.9}, {"branch": 3, "at": "q = (1/19, 0, 0)", "equivalent_wavevectors": 6, "frequency_cm-1": 26, "speed_km_per_s": 5.1, "lifetime_ps": 370, "percent_of_heat": 3.2}, {"branch": 1, "at": "q = (1/19, 0, 1/11)", "equivalent_wavevectors": 12, "frequency_cm-1": 19, "speed_km_per_s": 2.7, "lifetime_ps": 440, "percent_of_heat": 1.8}, {"branch": 2, "at": "q = (1/19, 0, 1/11)", "equivalent_wavevectors": 12, "frequency_cm-1": 22, "speed_km_per_s": 3.2, "lifetime_ps": 310, "percent_of_heat": 1.8}, {"branch": 1, "at": "q = (1/19, 0, 0)", "equivalent_wavevectors": 6, "frequency_cm-1": 14, "speed_km_per_s": 2.7, "lifetime_ps": 700, "percent_of_heat": 1.7}, {"branch": 2, "at": "q = (1/19, 0, 0)", "equivalent_wavevectors": 6, "frequency_cm-1": 15, "speed_km_per_s": 2.8, "lifetime_ps": 630, "percent_of_heat": 1.7}, {"branch": 3, "at": "q = (1/19, 1/19, 1/11)", "equivalent_wavevectors": 12, "frequency_cm-1": 49, "speed_km_per_s": 4.6, "lifetime_ps": 150, "percent_of_heat": 1.5}, {"branch": 3, "at": "q = (2/19, 0, 1/11)", "equivalent_wavevectors": 12, "frequency_cm-1": 55, "speed_km_per_s": 4.8, "lifetime_ps": 110, "percent_of_heat": 1.1}], "heat_capacity_weighted_anharmonic_linewidth_percent_of_frequency": 0.48, "cubic_forces_at_classical_thermal_displacements_percent_of_harmonic": 16, "four_phonon_percent_of_heat_carrying_phonons_scattering": 10, "tunnelling_percent_of_conductivity": 0}, "measured": ["Measured on GaAs (F-43m): thermal conductivity 45.5 W/(m K).", "Measured on GaAs (phase not stated): thermal conductivity 45 W/(m K) (undoped, lattice thermal conductivity).", "Measured on GaAs (F-43m): thermal conductivity 0.46 W/(cm K) (300 K).", "Measured on GaAs (F-43m): thermal conductivity 46 W/(m K) (typical value).", "Measured on GaAs (F-43m): thermal conductivity 0.46 W/(cm K) (high resistivity).", "Measured on GaAs (F-43m): thermal conductivity 0.46 W/(cm K), or 46 W/(m K) (300 K)."], "structure": {"cell": {"a": 3.994, "c": 6.587}, "sites": [["Ga", "2b", "1/3", "2/3", 0], ["As", "2b", "1/3", "2/3", 0.3739]], "relaxed_in": "r²SCAN", "starting_structure": "a calculated one from the Open Quantum Materials Database"}, "ground_state": {"method": "r²SCAN", "program": "dft", "energy_above_hull_meV_per_atom": 11, "magnetic_order": "none"}, "notes_on_the_results": {"notes": ["The conductivity would be 13% higher without four-phonon scattering, and 4% lower in the relaxation-time approximation.", "Our own correction for the longest sound waves, which phono3py's mesh samples poorly, gives 8% of the conductivity.", "A separate calculation of its harmonic spectrum, by frozen waves, found no imaginary mode at its own wavevectors.", "The remaining notes are on the crystal's structure and ground state.", "The crystal lies 11 meV per atom above another structure of this formula, a measured one (COD 9008845) in space group F-43m.", "At its size, the gap in r²SCAN is typically 20 to 40% too narrow, by our tests, and can be under half the real one."]}, "run_times": {"this_property": ["Drawing of randomly displaced supercells: 1 s on 4 vCPUs (Intel Xeon).", "r²SCAN single point, 98 runs: from 8 s (16 atoms, 16 k-points) to 94 s (32 atoms, 12 k-points) on 4 vCPUs, summing to 52 min.", "r²SCAN single point, 13 runs: from 5 s (32 atoms, 2×2×2 k-mesh) to 35 s (32 atoms, 36 k-points) on 16 vCPUs, summing to 2.9 min.", "r²SCAN single point (28 atoms, 12 k-points): 3 s on one H100 GPU.", "r²SCAN DFPT permittivity and Born charges with their ground state (4 atoms, 320 k-points, 1,152-point k-mesh for the density and further k-points of its own for the field's response): 5 s on one H100 GPU.", "phono3py and FourPhonon, phonon Boltzmann transport with three-phonon scattering and randomly sampled four-phonon processes, after a fit of force constants to given forces (4 atoms, 3,971 three-phonon q-points): 5.0 min on 16 vCPUs (AMD EPYC).", "Together these used 5.6 vCPU-hours and 8 s of an H100."]}}